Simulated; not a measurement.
{"material": "amorphous As₄₈Ge₂₁Se₃₁", "family": "selector and phase-change alloys", "design": {"base": "As", "second": "Se", "second_percent": 31, "third": "Ge", "third_percent": 21, "fourth": null, "fourth_percent": 0}, "nominal_atomic_percent": {"As": 48.0, "Ge": 21.0, "Se": 31.0}, "method": "One cell of this glass, which learned potentials quenched from the melt and DFT then relaxed. One cell's values scatter about the glass's. The melts were cooled under a load, which was chosen to bring six trial glasses near their measured densities. So fast a quench leaves more disorder than a real glass has, and the composition may really crystallise or unmix. VASP then calculated the cells in r²SCAN+rVV10 at one k-point, without spin. A cell counts as relaxed if no force is over 0.15 eV/Å. A learned potential proposes how the ions follow a strain or a field, and directions in which it slides are pinned. That can leave one cell's modulus a fifth too high. The moduli are Voigt's averages, an upper bound. Neighbours are counted within 0.4 Å of the sum of their covalent radii but not across four-membered rings, and their means are over the atoms. The mean bond length averages each kind of bond's median. The formation energy is from the elements' crystals and molecules, whose runs had their own cutoff and k-meshes, with no correction. The electrons' responses are plain r²SCAN's. The spectrum is of independent electrons on a finer mesh, with the empty bands raised by HSE06's shift. Tauc's line is fitted where α is 100,000 to 400,000 per cm. The index is at 1550 nm, from that spectrum alone. The index leaves out the defects' absorption, below the Tauc gap or under 0.25 eV in r²SCAN. A nearly gapless cell's index can be a fifth from the others'.", "check_against_measurements": {"summary": "Against measurements on chalcogenide films and glasses, this method's mean error, and its root-mean-square error in a change, were: density 3% low and 4% (32 cases, and 1 with no value); Young's modulus 14% low and 20% (32 cases); index 7% high and 11% (18 cases); dielectric constant κ 4% high and 24% (8 cases, and 2 with no value); Tauc gap 22% low and 29% (27 cases). Over amorphous materials of all sorts, they were 1% high and 2% for 50 bond lengths, and 1% high and 13% for 53 coordination numbers. Between like materials the Tauc gap did no better than predicting no change. There were too few cases to judge dielectric constant κ. No formation energy or thermal conductivity was compared.", "properties": {"density": {"bar": "met", "least_change_taken_as_resolved": "10%"}, "Young's modulus": {"bar": "missed, with an error in a change of 20%, against a bar of 13% and 44% for predicting no change", "least_change_taken_as_resolved": "22%"}, "refractive index": {"bar": "missed, with an error in a change of 11%, against a bar of 3.5% and 22% for predicting no change", "least_change_taken_as_resolved": "13%"}, "mean bond length": {"bar": "missed, with an error in a change of 2.7% among films, against a bar of 2% and 22% for predicting no change", "least_change_taken_as_resolved": "4%"}, "mean coordination number": {"bar": "missed, with an error in a change of 13% (15% among films), against a bar of 10% and 69% for predicting no change", "least_change_taken_as_resolved": "17%"}}, "failed": {"Tauc gap, between like materials": "an error in a change of 29%, against a bar of 9% and 24% for predicting no change"}}, "atoms_in_the_cell": {"As": 48, "Ge": 21, "Se": 31}, "density_g_per_cm3": 4.626, "youngs_modulus_gpa": 23.218, "mean_coordination": 2.88, "mean_bond_length_angstrom": 2.452, "formation_energy_ev_per_atom": -0.011, "bulk_modulus_gpa": 17.03, "shear_modulus_gpa": 9.121, "failures": [], "structure_from_the_learned_potential": {"cubic_cell_side_angstrom": 13.881, "positions_angstrom": {"As": [[3.129, 1.85, 10.075], [6.832, 13.447, 8.555], [9.965, 2.895, 1.26], [10.302, 13.695, 2.914], [5.974, 0.302, 3.143], [4.255, 7.427, 3.259], [2.155, 0.516, 4.154], [7.3, 7.481, 11.391], [2.646, 5.464, 9.518], [1.329, 0.003, 7.67], [12.966, 1.275, 5.248], [12.198, 10.017, 13.207], [4.732, 0.501, 1.006], [12.701, 0.204, 3.02], [3.671, 0.837, 7.866], [10.565, 1.926, 5.459], [1.73, 9.42, 1.121], [11.758, 6.221, 9.405], [12.133, 4.74, 12.878], [13.309, 6.715, 13.863], [5.239, 5.995, 5.031], [0.847, 0.798, 10.017], [13.632, 10.942, 1.167], [11.283, 1.216, 8.615], [10.299, 3.246, 7.586], [10.317, 9.637, 3.43], [1.835, 12.668, 11.199], [10.206, 11.113, 0.264], [8.155, 6.445, 9.27], [8.861, 1.75, 11.114], [11.99, 13.411, 11.668], [11.322, 1.828, 11.037], [9.5, 6.247, 5.77], [5.763, 7.106, 1.197], [10.817, 13.478, 0.034], [0.94, 1.421, 0.622], [11.539, 8.125, 0.84], [5.012, 7.718, 6.825], [13.027, 2.444, 2.007], [12.218, 4.793, 7.35], [4.234, 13.231, 4.788], [10.129, 6.172, 12.524], [3.546, 12.264, 0.972], [12.701, 9.256, 2.732], [2.513, 12.168, 3.214], [7.685, 1.919, 1.034], [9.822, 4.961, 10.314], [1.366, 8.118, 12.988]], "Ge": [[8.579, 0.416, 13.12], [2.541, 7.731, 6.815], [7.476, 6.909, 4.525], [1.95, 11.844, 8.87], [12.67, 10.221, 7.033], [1.167, 7.996, 3.247], [9.15, 0.094, 9.29], [5.357, 10.897, 1.936], [2.241, 4.835, 0.743], [9.547, 12.303, 6.783], [9.818, 3.439, 3.67], [10.521, 11.867, 4.518], [10.557, 8.464, 5.585], [8.954, 11.111, 12.042], [2.883, 1.632, 2.1], [5.116, 9.597, 4.043], [4.842, 6.349, 8.897], [8.017, 1.013, 5.252], [3.836, 10.882, 5.852], [8.792, 4.902, 0.403], [2.07, 4.324, 7.409]], "Se": [[1.733, 9.682, 5.665], [1.537, 3.215, 13.043], [0.326, 5.765, 1.957], [7.421, 9.306, 4.606], [8.592, 9.325, 10.533], [12.866, 11.883, 5.346], [12.815, 7.99, 6.199], [3.638, 2.811, 6.488], [3.933, 13.847, 11.339], [1.593, 7.548, 9.009], [10.271, 9.966, 7.535], [7.102, 12.508, 12.417], [7.16, 11.825, 6.828], [7.602, 3.399, 4.447], [7.144, 1.695, 7.458], [6.05, 9.305, 0.276], [4.052, 10.813, 8.291], [13.326, 5.113, 10.837], [6.852, 3.749, 13.52], [7.245, 12.294, 2.475], [3.153, 6.551, 13.245], [8.064, 6.75, 2.05], [6.511, 4.708, 9.104], [0.03, 3.197, 4.125], [10.475, 12.073, 10.335], [1.742, 5.837, 5.591], [10.808, 5.63, 3.844], [13.788, 10.529, 9.095], [5.1, 8.011, 10.615], [0.041, 3.154, 7.889], [3.604, 3.919, 2.413]]}}, "structure_relaxed_by_dft": {"cubic_cell_side_angstrom": 13.954, "positions_angstrom": {"As": [[3.31, 1.716, 10.307], [6.886, 13.564, 8.637], [10.041, 3.047, 1.115], [10.393, 13.842, 2.865], [6.211, 0.376, 2.889], [4.158, 7.703, 3.549], [2.531, 0.818, 4.181], [7.545, 7.437, 11.457], [2.745, 5.412, 9.653], [1.318, 13.951, 7.896], [13.033, 1.255, 5.16], [12.353, 10.126, 13.395], [4.849, 0.452, 0.839], [12.822, 0.179, 2.921], [3.704, 0.752, 8.058], [10.644, 1.985, 5.289], [1.705, 9.453, 1.318], [12.077, 6.139, 9.228], [12.263, 4.603, 12.698], [13.332, 6.636, 13.892], [5.072, 6.122, 5.242], [0.896, 0.835, 10.275], [13.575, 10.812, 1.53], [11.345, 1.163, 8.539], [10.47, 3.233, 7.466], [10.212, 9.575, 3.382], [1.661, 12.667, 11.398], [10.287, 11.232, 0.288], [8.34, 6.558, 9.224], [9.037, 1.823, 11.107], [12.132, 13.511, 11.653], [11.487, 1.828, 10.964], [9.348, 6.288, 5.863], [5.555, 7.109, 1.505], [10.916, 13.597, 0.125], [1.06, 1.445, 0.568], [11.465, 8.1, 0.642], [4.856, 7.843, 7.021], [13.137, 2.425, 1.907], [12.461, 4.689, 7.168], [4.606, 13.528, 4.602], [10.421, 6.088, 12.198], [3.615, 12.316, 1.039], [12.514, 8.924, 2.758], [2.719, 12.473, 3.365], [7.721, 2.27, 0.807], [10.05, 4.946, 10.061], [1.231, 8.259, 13.214]], "Ge": [[8.709, 0.543, 13.184], [2.416, 7.741, 7.022], [7.273, 7.072, 4.736], [1.832, 11.832, 9.063], [12.622, 10.254, 7.007], [1.425, 7.891, 3.429], [9.218, 0.108, 9.368], [5.378, 10.916, 2.113], [2.242, 4.909, 0.652], [9.476, 12.384, 6.665], [9.802, 3.523, 3.535], [10.506, 11.867, 4.392], [10.421, 8.492, 5.618], [9.06, 11.22, 12.108], [3.084, 1.72, 1.971], [4.958, 9.927, 4.395], [4.915, 6.367, 8.975], [8.174, 0.996, 5.286], [3.419, 11.269, 6.117], [8.972, 5.254, 0.206], [2.111, 4.283, 7.548]], "Se": [[1.577, 9.555, 5.713], [1.557, 3.264, 13.046], [0.368, 5.748, 1.945], [7.266, 9.454, 4.945], [8.659, 9.421, 10.602], [12.837, 11.87, 5.273], [12.68, 8.007, 6.2], [3.802, 2.816, 6.775], [3.868, 13.668, 11.518], [1.621, 7.5, 9.275], [10.223, 10.08, 7.51], [7.244, 12.681, 12.454], [7.117, 11.839, 7.018], [7.63, 3.324, 4.468], [7.199, 1.683, 7.446], [6.05, 9.265, 0.522], [3.848, 10.692, 8.518], [13.566, 4.975, 10.725], [7.146, 3.937, 13.111], [7.328, 12.269, 2.446], [3.035, 6.702, 13.242], [7.683, 6.534, 2.458], [6.71, 4.828, 8.845], [0.004, 3.213, 4.057], [10.581, 12.154, 10.361], [1.622, 5.818, 5.808], [10.638, 5.773, 3.863], [13.715, 10.527, 9.088], [5.261, 7.836, 10.844], [0.107, 3.009, 7.798], [3.746, 4.024, 2.229]]}}, "run_times": ["melt and quench on a learned NEP in LAMMPS, and an anneal on PET-MAD-S 1.6, 6 runs (100 atoms): 746 to 902 s each on 4 vCPUs (Intel Xeon).", "r²SCAN+rVV10 relaxation in VASP, 6 runs (100 atoms): 450 to 1,172 s each on 16 vCPUs (AMD EPYC, Intel Xeon).", "r²SCAN response to a field in VASP, with no result, 2 runs: 72 to 6,578 s each on 16 vCPUs (AMD EPYC, Intel Xeon).", "r²SCAN+rVV10 elastic constants in VASP, 6 runs (100 atoms): 652 to 1,337 s each on 16 vCPUs (AMD EPYC, Intel Xeon).", "HSE06 levels in VASP, 4 runs (100 atoms): 114 to 242 s each on 16 vCPUs (AMD EPYC, Intel Xeon).", "r²SCAN optical spectrum in VASP, 4 runs (100 atoms): 353 to 614 s each on 16 vCPUs (AMD EPYC, Intel Xeon).", "r²SCAN response to a field in VASP, 2 runs (100 atoms): 2,448 to 4,085 s each on 16 vCPUs (AMD EPYC).", "r²SCAN+rVV10 force constants in VASP, 2 runs (100 atoms): 426 to 933 s each on 16 vCPUs (AMD EPYC, Intel Xeon)."]}